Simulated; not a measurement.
{"title": "On fluorinated bixbyite In₂O₃(111), with 3.4 F per nm², SiCl₂(CH₃)₂ hands one Cl to one In atom, and leaves with one of the surface's halogen atoms", "sort": "barrier of a ligand exchange", "process": "A model of a step in thermal atomic layer etching. Materials and reagents are varied systematically, so this pair needn't be a known or workable etch.", "equation": "F* + SiCl₂(CH₃)₂ → Cl* + SiFCl(CH₃)₂", "notation": "A star marks what is bound to the surface. Each gas is the one written molecule, though some would condense or form dimers, as those of Al and Ga do strongly.", "surface": "fluorinated bixbyite In₂O₃(111), with 3.4 F per nm². The reacting atom is one of the top In atoms, chosen for its bonds to F. It starts with 3 O and 3 F as neighbours, of which no F is terminal. Only paths that hand the ligand to that atom were searched.", "series": [{"series": "On fluorides and fluorinated surfaces, SiCl₂(CH₃)₂ hands one Cl to a metal atom, and leaves with one of the surface's halogen atoms", "what_changes": "the surface", "here": "fluorinated bixbyite In₂O₃(111), with 3.4 F per nm²"}, {"series": "On fluorinated bixbyite In₂O₃(111), with 3.4 F per nm², a reagent hands one Cl to one In atom, and leaves with one of the surface's halogen atoms", "what_changes": "the reagent", "here": "SiCl₂(CH₃)₂"}, {"series": "On fluorinated bixbyite In₂O₃(111), with 3.4 F per nm², a compound of Si hands one Cl to one In atom, and leaves with one of the surface's halogen atoms", "what_changes": "the ligands that stay", "here": "SiCl₂(CH₃)₂"}], "method": {"slab": "The slab was cut from the bulk crystal, with 3 trilayers, of which the lowest is held. Some of the top layer's O were each exchanged for two F, at places that were sought with the learned potential PET-MAD and ranked in r²SCAN+rVV10. Its back has the same ending, which is held too. For this record DFT relaxed all but the 43 held atoms of the slab's 126 (In₄₈O₆₆F₁₂), in a periodic cell of 14.32 by 14.32 Å at 120° (1.78 nm²) that is 27.5 Å high.", "dft": "Plane-wave PAW DFT, with a cutoff of 570 eV (around which the plane waves fade out), a 2×2 mesh of k-points shifted from Γ by 0.5 and 0.5 of a step, Gaussian smearing of 0.02 eV and a dipole correction. Each gas is one molecule in a box, at the same cutoff. Structures were converged on r²SCAN+rVV10's own forces, to 0.03 eV/Å unless a doubt says otherwise, by our optimiser, in which a learned potential only chooses the next point. Each energy is then a single point with a search for lower electronic states, magnetic ones included. The values in HSE06-D3(BJ), rev-vdW-DF2, RPBE and ωB97M-V are such single points on r²SCAN+rVV10's structures, and not those methods' own minima or saddles. RPBE has no dispersion term, so can put a state that dispersion binds, as it does a large adsorbed molecule, far too high.", "search": "Paths were searched with the potential PET-MAD (PET-MAD-S 1.6, learned from r²SCAN without spin), with D3(BJ) added. From 24 choices of reacting atoms it relaxed 202 poses with the bonds half made, tried to climb from 33 of them to saddles, and drove the bonds from 20 other starts, and found 15 paths, repeats included. The choices were of these sorts: Si goes to a bridging F of the same In atom; Si goes to a bridging F that isn't bonded to that In atom. 6 of the lowest paths were then tried in DFT. The record gives one that runs downhill from the gas if there is one, and otherwise the lowest, preferring those without side reactions. Each saddle has a negative curvature in DFT, and was followed down on both sides. A lower path, or another reaction altogether, may exist. Any barrier between the gas and the path's start wasn't searched for in DFT. Where a path's products lie above its saddle, it was ranked mostly by their energy in the potential. The potential also searched for deeper bound states, from about 30 starts in which the ligand had already passed. In r²SCAN+rVV10, none had a rise to the products over 0.1 eV above the path's largest. DFT relaxed the adsorbed complex from a given start, which was adapted from a like gas's structure on this face.", "zero_point_terms": "They are harmonic, from the vibrations of 20 atoms at and around the reacting bonds, with all the others held.", "warnings": "The optimiser's points go through the program's interface for dynamics, which can warn of a trajectory's energy whenever the search jumps to an unrelated structure. A real change of electronic state at a given structure shows against its single point, and is then listed as a doubt."}, "known_errors": ["This sort missed our check against the temperatures at which chlorosilanes begin to exchange Cl for F on fluoride powders, which tests only an order. Over 14 cases, the path's highest point over the free reagent in r²SCAN+rVV10 put 16 of 22 like pairs (73%) in the measured order, where the mark was 75% and chance gives 50%. No other reagent or sort of surface was tested. Si(CH₃)₄, which doesn't react, lay above SiCl₄ on 5 of the 5 fluorides that have both values, where the mark was 5 of 6. No single step's measured barrier was found.", "A search with twice the effort and another seed led DFT to a highest saddle or a product over 0.1 eV lower in 8 of 28 repeated cases (by up to 1.19 eV), and to another sort of outcome in 3. On bare oxides alone, it found a lower one in 4 of 7. A finer k-mesh changed 14 cases' energies by 0.003 eV on average (0.4% of their mean size), and by at most 0.01.", "Molecules and crystals passed our check of the changes between like cases, against measured or tabulated enthalpies, which include the vibrations that these energies lack. r²SCAN+rVV10's mean errors, with their shares of the enthalpies' mean size, were 0.17 eV (5%) for 19 sublimations of halides, 0.10 eV (9%) for 13 gaseous dimers and adducts, 0.31 eV (33%) for 9 gas reactions that each exchange two to four F for Cl (half of it from InF₃ alone) and 0.33 eV (35%) for 4 reactions that form gaseous acetylacetonates. In the first two groups its values mostly lie above the enthalpies. On r²SCAN+rVV10's structures the four shares were 4, 8, 50 and 52% in HSE06-D3(BJ); 11, 10, 39 and 46% in rev-vdW-DF2; 43, 42, 41 and 53% in RPBE; 4, 5, 35 and 24% in ωB97M-V.", "Energies are electronic ones, extrapolated to no smearing, with no zero-point, thermal or entropy terms and no spin–orbit coupling. They hold for this slab and coverage, and the slab's size wasn't varied for this case."], "doubts": ["Some of these results are doubtful; see the notes after them."], "reacting_bonds": {"site_and_mechanism": "Si goes to a bridging F of the same In atom", "bonds_to_form": ["Cl129–In102", "Si127–F121"], "bonds_to_break": ["Si127–Cl129"], "bonds_free_to_break_or_stay": ["F121–In102"]}, "outcome": "One saddle was found on the path.", "values": [{"quantity": "barrier", "definition": "The energy of the saddle less that of the adsorbed complex. The path itself starts 0.36 eV above the latter, and no barrier between those two was calculated.", "eV": {"r²SCAN+rVV10": 1.15, "HSE06-D3(BJ)": 1.17, "rev-vdW-DF2": 1.18, "RPBE": 1.54, "ωB97M-V": 1.14}, "agreement": "The slab's 4 methods with dispersion span 0.04 eV, or 3% of r²SCAN+rVV10's value.", "zero_point_term_to_add_eV": {"r²SCAN+rVV10": 0.01}}, {"quantity": "saddle's energy from the gas", "definition": "The energy of the saddle less that of the reactants apart. It's negative where the saddle lies below the gas's level.", "eV": {"r²SCAN+rVV10": 0.3, "HSE06-D3(BJ)": 0.24, "rev-vdW-DF2": 0.48, "RPBE": 1.69, "ωB97M-V": 0.27}, "agreement": "The slab's 4 methods with dispersion agree on the sign, and span 0.24 eV, or 80% of r²SCAN+rVV10's value. RPBE, without dispersion, has the same sign as r²SCAN+rVV10.", "zero_point_term_to_add_eV": {"r²SCAN+rVV10": 0.03}}, {"quantity": "reverse barrier", "definition": "The energy of the saddle less that of the path's end.", "eV": {"r²SCAN+rVV10": 1.65, "HSE06-D3(BJ)": 1.69, "rev-vdW-DF2": 1.6, "RPBE": 2.0, "ωB97M-V": 1.65}, "agreement": "The slab's 4 methods with dispersion span 0.09 eV, or 5% of r²SCAN+rVV10's value.", "zero_point_term_to_add_eV": {"r²SCAN+rVV10": 0.0}}, {"quantity": "largest rise", "definition": "Each method's own largest rise from one state to a later one, between the reactants and the products, among the states that it calculated. In r²SCAN+rVV10 it's from the adsorbed complex to the saddle.", "eV": {"r²SCAN+rVV10": 1.15, "HSE06-D3(BJ)": 1.17, "rev-vdW-DF2": 1.18, "RPBE": 1.69, "ωB97M-V": 1.14}, "agreement": "The slab's 4 methods with dispersion span 0.04 eV, or 3% of r²SCAN+rVV10's value.", "zero_point_term_to_add_eV": {"r²SCAN+rVV10": 0.01}}, {"quantity": "adsorption energy", "definition": "The energy of the adsorbed complex less that of the reactants apart. It's negative where the gas binds, before it reacts. The whole face wasn't searched.", "eV": {"r²SCAN+rVV10": -0.85, "HSE06-D3(BJ)": -0.94, "rev-vdW-DF2": -0.7, "RPBE": 0.15, "ωB97M-V": -0.87}, "agreement": "The slab's 4 methods with dispersion agree on the sign, and span 0.24 eV, or 28% of r²SCAN+rVV10's value. RPBE, without dispersion, has the opposite sign to r²SCAN+rVV10.", "zero_point_term_to_add_eV": {"r²SCAN+rVV10": 0.02}}, {"quantity": "reaction energy", "definition": "The energy of the products apart less that of the reactants apart. It's negative where the step releases energy. The surface after was relaxed from this path's end, and may not be in its lowest form.", "eV": {"r²SCAN+rVV10": -0.86, "HSE06-D3(BJ)": -0.95, "rev-vdW-DF2": -0.79, "RPBE": -0.59, "ωB97M-V": -0.88}, "agreement": "The slab's 4 methods with dispersion agree on the sign, and span 0.16 eV, or 19% of r²SCAN+rVV10's value. RPBE, without dispersion, has the same sign as r²SCAN+rVV10.", "zero_point_term_to_add_eV": {"r²SCAN+rVV10": 0.01}}, {"quantity": "reaction energy before anything leaves", "definition": "The energy of the path's end less that of the reactants apart.", "eV": {"r²SCAN+rVV10": -1.35, "HSE06-D3(BJ)": -1.45, "rev-vdW-DF2": -1.12, "RPBE": -0.31, "ωB97M-V": -1.38}, "agreement": "The slab's 4 methods with dispersion agree on the sign, and span 0.33 eV, or 24% of r²SCAN+rVV10's value. RPBE, without dispersion, has the same sign as r²SCAN+rVV10.", "zero_point_term_to_add_eV": {"r²SCAN+rVV10": 0.03}}, {"quantity": "desorption energy of what leaves", "definition": "The energy of the products apart less that of the path's end. It includes the surface's relaxation afterwards, and no barrier to it was searched for.", "eV": {"r²SCAN+rVV10": 0.49, "HSE06-D3(BJ)": 0.51, "rev-vdW-DF2": 0.33, "RPBE": -0.29, "ωB97M-V": 0.5}, "agreement": "The slab's 4 methods with dispersion agree on the sign, and span 0.18 eV, or 37% of r²SCAN+rVV10's value. RPBE, without dispersion, has the opposite sign to r²SCAN+rVV10.", "zero_point_term_to_add_eV": {"r²SCAN+rVV10": -0.02}}], "rate_constants": {"about": "log₁₀ of rates in s⁻¹ over one saddle at one site, by harmonic transition-state theory. Each takes its method's energies, and r²SCAN+rVV10's quantum vibrations of the atoms that the zero-point terms cover, with those under 50 cm⁻¹ raised to that. The spread is that of the methods with dispersion. It isn't the whole error, since tunnelling, other paths, anharmonic motion and the other atoms' entropy are left out. None is given where a barrier is too low for the theory, or from a molecule that the method binds by under 3kT. They haven't been checked against measurements, and aren't rates of growth or etching.", "tables": [{"of": "From the gas over the saddle. It's for a free site and an ideal gas at 1 Torr, and holds while adsorbed molecules mostly desorb again. None is given where they would mostly fill the site.", "rates": [{"celsius": 150, "log10_per_second": {"r²SCAN+rVV10": -4.4, "HSE06-D3(BJ)": -3.7, "rev-vdW-DF2": -6.6, "RPBE": -21.0, "ωB97M-V": -4.1}, "spread_in_decades": 2.9}, {"celsius": 250, "log10_per_second": {"r²SCAN+rVV10": -3.6, "HSE06-D3(BJ)": -3.0, "rev-vdW-DF2": -5.4, "RPBE": -17.0, "ωB97M-V": -3.3}, "spread_in_decades": 2.4}, {"celsius": 350, "log10_per_second": {"r²SCAN+rVV10": -3.0, "HSE06-D3(BJ)": -2.5, "rev-vdW-DF2": -4.5, "RPBE": -14.2, "ωB97M-V": -2.7}, "spread_in_decades": 2.0}]}, {"of": "From the adsorbed complex over the saddle. The molecule can desorb instead, so this doesn't rank gases by how readily they react.", "rates": [{"celsius": 150, "log10_per_second": {"r²SCAN+rVV10": -2.0, "HSE06-D3(BJ)": -2.3, "rev-vdW-DF2": -2.4, "RPBE": null, "ωB97M-V": -1.9}, "spread_in_decades": 0.5}, {"celsius": 250, "log10_per_second": {"r²SCAN+rVV10": 0.6, "HSE06-D3(BJ)": 0.3, "rev-vdW-DF2": 0.3, "RPBE": null, "ωB97M-V": 0.7}, "spread_in_decades": 0.4}, {"celsius": 350, "log10_per_second": {"r²SCAN+rVV10": 2.4, "HSE06-D3(BJ)": 2.1, "rev-vdW-DF2": 2.1, "RPBE": null, "ωB97M-V": 2.4}, "spread_in_decades": 0.3}]}, {"of": "Backwards from the path's end over the saddle. The molecule can desorb instead, so this doesn't rank gases by how readily they react.", "rates": [{"celsius": 150, "log10_per_second": {"r²SCAN+rVV10": -8.0, "HSE06-D3(BJ)": -8.6, "rev-vdW-DF2": -7.5, "RPBE": null, "ωB97M-V": -8.0}, "spread_in_decades": 1.1}, {"celsius": 250, "log10_per_second": {"r²SCAN+rVV10": -4.3, "HSE06-D3(BJ)": -4.8, "rev-vdW-DF2": -3.9, "RPBE": null, "ωB97M-V": -4.3}, "spread_in_decades": 0.9}, {"celsius": 350, "log10_per_second": {"r²SCAN+rVV10": -1.8, "HSE06-D3(BJ)": -2.1, "rev-vdW-DF2": -1.4, "RPBE": null, "ωB97M-V": -1.8}, "spread_in_decades": 0.7}]}]}, "notes": ["Where two minima follow each other on the path, the saddle between them wasn't located. They can differ in conformation or in bonding."], "states": {"about": "All of these are r²SCAN+rVV10's, unless a key names another method. An atom's number is its place in the cell, and a bonded neighbour is any atom within about 1.3 times the sum of the covalent radii, which at a saddle can be a mere contact. Energies count from the surface before the step, with any arriving gas far away. An imaginary wavenumber is from DFT's curvature along a direction that the optimiser's model gave, so its size is a lower limit. A slab's gap and edges are those of the whole thin slab at its k-points, surface states and underside included, so they aren't the material's own. Those points omit Γ, so they can overstate even the slab's gap, and serve only to compare states. Where a molecule has no bound empty level, its LUMO is a state of its box. The dipole is the whole cell's, and is positive where its positive end is on top.", "in_order": [{"state": "the surface before the step", "is": "a minimum", "lengths_Å": {"F121–In102": 2.22}, "bonded_neighbours_Å": {"In102": "O85 2.11, O86 2.11, O84 2.11, F122 2.22, F123 2.22, F121 2.22", "F121": "In102 2.22, In109 2.29, In100 2.44"}, "bader_charges_e": {"In102": 2.03, "F121": -0.78}, "gap_eV": {"r²SCAN+rVV10": 1.99, "HSE06-D3(BJ)": 2.96}, "band_edges_from_the_vacuum_eV": {"r²SCAN+rVV10": {"highest_filled": -7.25, "lowest_empty": -5.26}, "HSE06-D3(BJ)": {"highest_filled": -7.94, "lowest_empty": -4.98}}, "dipole_e_Å": 0.04}, {"state": "the arriving gas", "is": "a molecule of SiC₂H₆Cl₂", "lengths_Å": {"Si127–Cl129": 2.06}, "bonded_neighbours_Å": {"Si127": "C130 1.85, C134 1.85, Cl128 2.06, Cl129 2.06", "Cl129": "Si127 2.06"}, "bader_charges_e": {"Si127": 2.97, "Cl129": -0.79}, "homo_lumo_gap_eV": {"r²SCAN+rVV10": 7.34, "HSE06-D3(BJ)": 7.61}}, {"state": "the adsorbed complex", "is": "a minimum off the path, the lowest that was found with the gas whole, which may lie at another site", "energy_eV": -0.85, "lengths_Å": {"Si127–Cl129": 2.05, "Cl128–In98": 2.83, "H131–In104": 2.99}, "bonded_neighbours_Å": {"In98": "O93 2.09, O114 2.10, O94 2.22, O74 2.22, O91 2.25, Cl128 2.83", "In104": "O114 2.14, O89 2.15, O117 2.20, O80 2.23, O94 2.25, F126 2.30", "Si127": "C134 1.84, C130 1.84, Cl129 2.05, Cl128 2.13", "Cl128": "Si127 2.13, In98 2.83", "Cl129": "Si127 2.05", "H131": "C130 1.09"}, "bader_charges_e": {"In98": 1.92, "In104": 1.98, "Si127": 2.95, "Cl128": -0.77, "Cl129": -0.78, "H131": 0.04, "sum over the atoms from the gas": 0.06}, "gap_eV": {"r²SCAN+rVV10": 2.01, "HSE06-D3(BJ)": 2.97}, "dipole_e_Å": 0.3, "other_bonds_since_the_reactants": "In98–Cl128 formed"}, {"state": "the path's start", "is": "a minimum", "energy_eV": -0.49, "lengths_Å": {"Cl129–In102": 4.39, "Si127–F121": 3.31, "Si127–Cl129": 2.08, "F121–In102": 2.21}, "bonded_neighbours_Å": {"In102": "O85 2.11, O84 2.11, O86 2.11, F121 2.21, F122 2.21, F123 2.22", "F121": "In102 2.21, In100 2.31, In109 2.35", "Si127": "C134 1.85, C130 1.85, Cl128 2.06, Cl129 2.08", "Cl129": "Si127 2.08"}, "bader_charges_e": {"In102": 2.03, "F121": -0.79, "Si127": 2.96, "Cl129": -0.77, "sum over the atoms from the gas": 0.04}, "gap_eV": {"r²SCAN+rVV10": 2.0, "HSE06-D3(BJ)": 2.97}, "dipole_e_Å": 0.47}, {"state": "the saddle", "is": "a saddle", "energy_eV": 0.3, "lengths_Å": {"Cl129–In102": 3.81, "Si127–F121": 2.01, "Si127–Cl129": 2.25, "F121–In102": 2.35}, "angles_deg": {"Si127–Cl129–In102": 78, "F121–In102–Cl129": 43, "Cl129–Si127–F121": 75, "In102–F121–Si127": 134}, "imaginary_wavenumber_per_cm": 116, "bonded_neighbours_Å": {"In102": "O84 2.10, O85 2.10, O86 2.11, F122 2.19, F123 2.21, F121 2.35", "F121": "Si127 2.01, In100 2.34, In102 2.35", "Si127": "C134 1.85, C130 1.87, F121 2.01, Cl128 2.12, Cl129 2.25", "Cl129": "Si127 2.25, In109 2.63"}, "bader_charges_e": {"In102": 2.01, "F121": -0.85, "Si127": 2.95, "Cl129": -0.69}, "gap_eV": {"r²SCAN+rVV10": 1.99, "HSE06-D3(BJ)": 2.96}, "dipole_e_Å": 0.25, "other_bonds_since_the_reactants": "In109–Cl129 formed, and In109–F121 parted"}, {"state": "intermediate 1", "is": "a minimum", "energy_eV": -0.37, "lengths_Å": {"Cl129–In102": 3.9, "Si127–F121": 1.65, "Si127–Cl129": 3.16, "F121–In102": 2.57}, "other_bonds_since_the_reactants": "In109–Cl129 and In111–Cl128 formed, and In109–F121 parted"}, {"state": "the path's end", "is": "a minimum", "energy_eV": -1.35, "lengths_Å": {"Cl129–In102": 2.65, "Si127–F121": 1.62, "Si127–Cl129": 4.02, "F121–In102": 4.12}, "bonded_neighbours_Å": {"In102": "O85 2.10, O84 2.11, O86 2.11, F122 2.20, F123 2.23, Cl129 2.65", "F121": "Si127 1.62, In111 2.46", "Si127": "F121 1.62, C134 1.84, C130 1.84, Cl128 2.05", "Cl129": "In109 2.64, In102 2.65, In100 2.86"}, "bader_charges_e": {"In102": 1.97, "F121": -0.88, "Si127": 3.07, "Cl129": -0.64}, "gap_eV": {"r²SCAN+rVV10": 2.01, "HSE06-D3(BJ)": 2.97}, "dipole_e_Å": 0.38, "other_bonds_since_the_reactants": "In100–Cl129, In109–Cl129 and In111–F121 formed, and In100–F121 and In109–F121 parted"}, {"state": "the surface after the step", "is": "a minimum", "lengths_Å": {"Cl129–In102": 2.62}, "bonded_neighbours_Å": {"In102": "O85 2.09, O84 2.11, O86 2.11, F123 2.23, F122 2.23, Cl129 2.62", "Cl129": "In102 2.62, In109 2.64, In100 2.84"}, "bader_charges_e": {"In102": 1.97, "Cl129": -0.62}, "gap_eV": {"r²SCAN+rVV10": 2.01, "HSE06-D3(BJ)": 2.97}, "band_edges_from_the_vacuum_eV": {"r²SCAN+rVV10": {"highest_filled": -7.27, "lowest_empty": -5.26}, "HSE06-D3(BJ)": {"highest_filled": -7.96, "lowest_empty": -4.98}}, "dipole_e_Å": 0.03, "other_bonds_since_the_reactants": "In100–Cl129 and In109–Cl129 formed"}, {"state": "the leaving gas", "is": "a molecule of SiC₂H₆ClF", "lengths_Å": {"Si127–F121": 1.6}, "bonded_neighbours_Å": {"F121": "Si127 1.60", "Si127": "F121 1.60, C130 1.84, C134 1.84, Cl128 2.06"}, "bader_charges_e": {"F121": -0.87, "Si127": 3.08}, "homo_lumo_gap_eV": {"r²SCAN+rVV10": 7.41, "HSE06-D3(BJ)": 7.7}}]}, "structures": {"about": "Positions in Å of the reacting groups and the atoms that hold them, with the vacuum along +z. The minima and saddles are r²SCAN+rVV10's. The slab is periodic in its plane, so two bonded atoms may be printed a cell apart.", "the path's start": "O84 15.98 0.97 12.32; O85 14.33 -1.93 12.29; O86 12.63 0.94 12.27; In100 12.62 3.05 13.09; In102 14.31 0.00 13.15; In109 16.23 2.93 13.50; In111 10.84 0.18 13.44; F121 14.26 1.91 14.26; F122 12.65 -0.91 14.31; F123 15.91 -1.00 14.33; Si127 14.53 2.66 17.48; Cl128 13.10 1.21 17.20; Cl129 16.27 2.05 16.50; C130 14.95 2.75 19.27; H131 15.70 3.53 19.45; H132 14.06 2.99 19.85; H133 15.35 1.80 19.63; C134 13.97 4.27 16.75; H135 13.41 4.13 15.83; H136 13.32 4.78 17.46; H137 14.84 4.90 16.54", "the saddle": "O84 15.95 1.00 12.40; O85 14.35 -1.95 12.25; O86 12.63 0.93 12.29; In100 12.57 3.06 13.08; In102 14.29 -0.05 13.14; In109 16.31 2.95 13.55; In111 10.83 0.18 13.48; F121 13.74 1.71 14.59; F122 12.69 -1.06 14.24; F123 15.86 -1.04 14.34; Si127 13.81 1.95 16.59; Cl128 12.12 0.68 16.54; Cl129 15.97 1.92 15.94; C130 14.34 1.50 18.32; H131 15.13 2.17 18.67; H132 13.48 1.58 18.99; H133 14.72 0.48 18.37; C134 13.29 3.73 16.48; H135 12.39 3.86 15.88; H136 13.08 4.08 17.49; H137 14.09 4.35 16.06", "the path's end": "O84 15.97 0.97 12.32; O85 14.37 -1.95 12.26; O86 12.66 0.96 12.35; In100 12.58 3.09 13.08; In102 14.33 -0.06 13.15; In109 16.25 2.95 13.46; In111 10.82 0.18 13.52; F121 11.31 0.37 15.92; F122 12.73 -1.06 14.27; F123 15.96 -1.04 14.32; Si127 11.22 1.12 17.36; Cl128 9.41 0.55 18.13; Cl129 14.36 1.87 14.96; C130 12.59 0.44 18.37; H131 13.55 0.70 17.92; H132 12.57 0.83 19.38; H133 12.52 -0.65 18.42; C134 11.24 2.95 17.11; H135 10.40 3.28 16.50; H136 11.18 3.44 18.08; H137 12.16 3.26 16.62"}, "notes_on_the_results": {"doubts": ["In the adsorbed complex, from which the barrier counts, the gas is bonded to In98 and not to the reacting site. It binds there by 0.85 eV in r²SCAN+rVV10, so much of that value may be its release, and not the reaction's own barrier."]}, "run_times": ["search for a molecule's low forms with the learned potential OrbMol-v2, 2 runs (11 atoms): 19 s each on 8 vCPUs (AMD EPYC).", "search for the step's paths with the learned potential PET-MAD and D3(BJ) (137 atoms): 4,534 s on 16 vCPUs (AMD EPYC).", "r²SCAN+rVV10 relaxation, with the learned potential PET-MAD choosing the steps, 11 runs (126 to 137 atoms): 103 to 357 s each on 16 vCPUs (AMD EPYC, AMD EPYC 9755, Intel Xeon).", "r²SCAN+rVV10 single point, with a search for lower electronic states, 15 runs (126 to 137 atoms): 194 to 606 s each on 16 vCPUs (AMD EPYC, AMD EPYC 9755, Intel Xeon).", "r²SCAN+rVV10 relaxation of a molecule in the DFT code, with the learned potential PET-MAD choosing the steps, 3 runs (11 atoms): 19 to 39 s each on 8 vCPUs (AMD EPYC).", "r²SCAN+rVV10 single point of a molecule in the DFT code, with a search for lower electronic states, 5 runs (11 atoms): 28 to 43 s each on 8 vCPUs (AMD EPYC).", "r²SCAN+rVV10 search for saddles and their ends in the DFT code, with the learned potential PET-MAD choosing the steps (137 atoms): 5,743 s on 16 vCPUs (AMD EPYC).", "rev-vdW-DF2 single point of a molecule in the DFT code, with a search for lower electronic states, 4 runs (11 atoms): 21 to 32 s each on 8 vCPUs (AMD EPYC).", "RPBE single point of a molecule in the DFT code, with a search for lower electronic states, 4 runs (11 atoms): 11 to 16 s each on 8 vCPUs (AMD EPYC).", "HSE06-D3(BJ) single point of a molecule in the DFT code, with a search for lower electronic states, 4 runs (11 atoms): 25 to 34 s each on 8 vCPUs (AMD EPYC).", "ωB97M-V single point of a molecule in the DFT code, with a search for lower electronic states, 2 runs (11 atoms): 68 to 112 s each on 8 vCPUs (AMD EPYC).", "rev-vdW-DF2 single point, with a search for lower electronic states, 5 runs (126 to 137 atoms): 174 to 505 s each on 16 vCPUs (AMD EPYC, AMD EPYC 9755, Intel Xeon).", "RPBE single point, with a search for lower electronic states, 5 runs (126 to 137 atoms): 139 to 378 s each on 16 vCPUs (AMD EPYC, Intel Xeon, Intel Xeon 6975P-C).", "HSE06-D3(BJ) single point, with a search for lower electronic states (126 atoms): 31 s on one H200.", "ωB97M-V single point, with a search for lower electronic states, 2 runs (126 atoms): 99 to 102 s each on one H200.", "rev-vdW-DF2 single points on 4 structures in the DFT code, with a search for lower electronic states (137 atoms): 1,042 s on 16 vCPUs (Intel Xeon).", "RPBE single points on 4 structures in the DFT code, with a search for lower electronic states (137 atoms): 1,074 s on 16 vCPUs (AMD EPYC).", "HSE06-D3(BJ) single points on 4 structures in the DFT code, with a search for lower electronic states (137 atoms): 152 s on one H100.", "ωB97M-V single points on 4 structures in the DFT code, with a search for lower electronic states (137 atoms): 486 s on one H100.", "r²SCAN+rVV10 force constants by finite differences in the DFT code, 6 runs (126 to 137 atoms): 1,964 to 6,774 s each on 16 vCPUs (AMD EPYC, Intel Xeon 6975P-C).", "r²SCAN+rVV10 force constants by finite differences in the DFT code, 2 runs (11 atoms): 260 to 350 s each on 8 vCPUs (AMD EPYC).", "search for bound states with the learned potential PET-MAD and D3(BJ) (137 atoms): 416 s on 16 vCPUs (Intel Xeon).", "HSE06-D3(BJ) single point, with a search for lower electronic states, 4 runs (126 to 137 atoms): 35 to 45 s each on one H100.", "ωB97M-V single point, with a search for lower electronic states, 3 runs (126 to 137 atoms): 116 to 125 s each on one H100.", "search for low forms with the learned potential PET-MAD and D3(BJ) (126 atoms): 1,019 s on 16 vCPUs (AMD EPYC).", "r²SCAN+rVV10 relaxation of a molecule in the DFT code, with the learned potential OrbMol-v2 choosing the steps, 2 runs (11 atoms): 19 to 20 s each on 16 vCPUs (AMD EPYC).", "a run of the DFT code that needed more memory, 2 runs (11 atoms): 52 to 53 s each on 8 vCPUs (AMD EPYC).", "ωB97M-V single point of a molecule in the DFT code, with a search for lower electronic states, 2 runs (11 atoms): 19 to 21 s each on one H200."]}